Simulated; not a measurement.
{"reaction": "[Zn(H₂O)₆]²⁺ + C₇H₅O₂⁻ ⇌ [Zn(C₇H₅O₂)(H₂O)₅]⁺ + H₂O", "what": "Binding of C₇H₅O₂⁻, to give Zn(II) with 1 × benzoate, at a net charge of +1", "ligand": {"name": "benzoate", "as_a_neutral_molecule": "C₇H₆O₂", "SMILES_without_its_movable_protons,_and_with_its_donors_numbered": "[O-:1]C(c1ccccc1)=[O:2]"}, "about": "An equilibrium in water at 25 °C and infinite dilution, of the sort that decides what wet etches, cleans and polishes dissolve and keep in solution. A complex here has one central atom, and is given in its lowest form found, with whatever number of bound waters that has. Ions and ligands are crossed to fill series, so many of these species would really precipitate, polymerise or react further, or form too slowly to be seen, and none of that is considered.", "series": ["Binding of C₇H₅O₂⁻, to give M(II) with 1 × benzoate, at a net charge of +1", "Binding of L, with a charge of −1, to give Zn(II) with 1 × L, at a net charge of +1", "Binding of C₇H₅O₂⁻, to give Zn(II) with n × benzoate, at a net charge of +2 − n"], "method": {"solvent": "There are two models of the water, both inside a continuum. The fuller one gives each solute 12 explicit outer waters, beyond any that are bound to its centre. The other has no outer waters. The continuum has no hydrogen bonds, and hydrates small or highly charged ions too weakly, so without outer waters a reaction that neutralises charge is often too favourable by many powers of ten.", "structures": "The learned potential OrbMol-v2, with a cheap continuum and corrections from DFT, searched the number of bound waters, the donors, the protons' places, the shape and the conformation. The lowest forms were then relaxed in B3LYP-D4 by PySCF, in C-PCM water with SMD's radii, with def2-SVP on H to F, def2-TZVP on heavier atoms (less the main groups' f functions), and diffuse functions on N, chalcogens and halogens. They were ranked by their free energy in ωB97M-V, the main method, less 8 kJ/mol for each bound water, which is our estimate of its gain from outer waters. The lowest was given outer waters, as were any close second and any likely form with one or two more bound waters, which may last only among outer ones. The lowest of those was then taken, by that method and the potential's vibrations, or by DFT's own where those were in doubt. It's used in every method. The model with no outer waters uses the form from which that cluster was begun, which needn't be its own lowest. Except under its clusters, a species is described below as it is with no outer waters.", "outer_waters": "The learned potential searched about 250 arrangements of the outer waters on that form, and B3LYP-D4 relaxed the whole of the likeliest cluster in which the solute keeps its protons and ligands. Its vibrations are from one-sided differences of DFT's forces, less the potential's estimate of their anharmonic error. A solute X has the chemical potential of X(H₂O)₁₂, less that of (H₂O)₁₂ at a twelfth of the liquid's concentration. One minimum so stands for the liquid's many arrangements. Bound waters may come off as it relaxes, which leaves more than 12 outer ones, and those further ones are subtracted at water's own chemical potential. The solute's conformation isn't searched again among the waters, so it may keep an inner hydrogen bond that they would really open. A free ligand, or an ion with only water's ligands, usually has the mean of two or three independent searches. Any CCSD(T) value with outer waters is ωB97M-V's, plus what CCSD(T) changes in the reaction without them, in which each proton is for this counted as H₃O⁺ less H₂O. There is none if a species has another form among the waters.", "free_energies": "All methods share the terms for nuclear motion: a rigid rotor with B3LYP-D4's unscaled harmonic vibrations, from differences of its forces, with Grimme's free-rotor entropy for modes under about 100 cm⁻¹. Small imaginary wavenumbers, which waters' nearly free turns often give, count as real. The terms include the spin's multiplicity and the symmetry number, which for a complex and its clusters is that of its donors on the nearest ideal polyhedron, halved if it's chiral and its ligand isn't. A linear complex has the whole molecule's, if that is larger. Other forms, conformers and orbital degeneracy aren't counted. Solutes are at 1 mol/L, and water is the pure liquid.", "energies": "Final energies are single points by PySCF, in the def2-TZVPD basis with density fitting, in SMD's continuum of water at 25 °C, with SMD18's radii for Br and I and at least 2 Å for each metal. Elements past Kr have def2's scalar-relativistic core potentials, and there is no other relativity, no spin–orbit coupling and no counterpoise correction. The second continuum is C-PCM, with 1.2 times the van der Waals radii (1.32 Å for H, and at least 2.4 Å for metals) and no surface tensions. The values in a vacuum are on the same structures. There most ions with two or more negative charges don't bind their last electrons, which only the basis holds in.", "water": "With outer waters, a water molecule's chemical potential is the step from (H₂O)₁₂ to (H₂O)₁₃, by the means of about 16 searches of each. Without them, it's that of one molecule in the continuum, at 55.34 mol/L.", "properties": "Charges, spins and Wiberg's bond orders are of ωB97M-V's orbitals in SMD, in intrinsic atomic orbitals that are built on the free atoms' Hartree–Fock orbitals. The frontier levels are that calculation's too, where the lowest empty one is often a diffuse state, and the dipole is about the centre of mass.", "tests": "Of 464 species that were searched again with twice the starts, 13 came out over 14 kJ/mol lower with outer waters, which is 2.5 powers of ten in a constant, and 13 as much higher. The largest fall was 25 kJ/mol. Of 925 searches of outer waters on ions that had several, 1 ended over 25 kJ/mol above their middle one, or the lower of two. Such a stray is left out, but wouldn't be noticed in a complex with a ligand, which nearly always has only one. In 189 reactions with no outer waters, ωB97M-V/def2-QZVPPD was 2.9 kJ/mol from the main method on average (4.2% of their free energies' mean size). In 189 reactions with no outer waters, ωB97M-V by Psi4 was 0.9 kJ/mol from the main method on average (1.3% of their free energies' mean size).", "runs": "The runs below include those on rival forms, whose warnings needn't apply to the forms that are used."}, "results": [{"model": "with 12 outer waters", "equation": "[Zn(H₂O)₆]²⁺ + C₇H₅O₂⁻ ⇌ [Zn(C₇H₅O₂)(H₂O)₅]⁺ + H₂O", "known_error": "Against 553 binding constants that were measured, or follow from measured constants, ωB97M-V's values with 12 outer waters were 2.5 powers of ten off on average (50% of their mean size), with a mean error of +1.8. The other methods' average misses were: PBE0-D3(BJ) 3.3, r²SCAN-D4 2.9, CCSD(T) 2.5 (on 131). Between like-charged cases that differ only in the ion or the ligand, the 2741 changes were off by 67% of their measured mean size, and 92% of the 1754 of a power of ten or more had the right sign. Within one oxidation state, the 2708 changes were off by 67% of their measured mean size, and 92% of the 1736 of a power of ten or more had the right sign. The check of ωB97M-V, whose marks were 2 powers of ten, 50% and 85%, was missed. For the 270 with a ligand that we class, like this one, as binding by one donor, the mean error was +0.3, with a standard deviation of 1.9. For the 137 with this case's charges, the mean error was +1.3, with a standard deviation of 2.0. For the 45 with this ion, the mean error was +2.7, with a standard deviation of 2.1. For the 5 with this ligand, the mean error was +3.1, with a standard deviation of 1.0.", "scatter": "Independent searches of one solute's outer waters scatter by about 6 kJ/mol, which here is a standard deviation of about 1.3 in the value.", "log₁₀ K of binding": {"ωB97M-V": 4.5, "PBE0-D3(BJ)": 4.5, "r²SCAN-D4": 4.2}, "agreement": "The 3 methods agree in sign, and span 0.3, or 7% of ωB97M-V's value. They share the structures and the model of the water, whose errors aren't in that spread."}, {"model": "with no outer waters", "equation": "[Zn(H₂O)₆]²⁺ + C₇H₅O₂⁻ ⇌ [Zn(C₇H₅O₂)(H₂O)₅]⁺ + H₂O", "known_error": "Against 553 binding constants that were measured, or follow from measured constants, ωB97M-V's values with no outer waters were 9.3 powers of ten off on average (185% of their mean size), with a mean error of +9.3. The other methods' average misses were: PBE0-D3(BJ) 10.0, r²SCAN-D4 10.1, LC-ωPBE-D3(BJ) 10.4, CCSD(T) 9.1 (on 188). Between like-charged cases that differ only in the ion or the ligand, the 2741 changes were off by 121% of their measured mean size, and 93% of the 1754 of a power of ten or more had the right sign. Within one oxidation state, the 2708 changes were off by 120% of their measured mean size, and 93% of the 1736 of a power of ten or more had the right sign. The check of ωB97M-V, whose marks were 2 powers of ten, 50% and 85%, was missed. For the 270 with a ligand that we class, like this one, as binding by one donor, the mean error was +6.9, with a standard deviation of 5.1. For the 137 with this case's charges, the mean error was +7.7, with a standard deviation of 4.2. For the 45 with this ion, the mean error was +8.0, with a standard deviation of 5.3. For the 5 with this ligand, the mean error was +6.7, with a standard deviation of 2.5.", "log₁₀ K of binding": {"ωB97M-V": 6.1, "PBE0-D3(BJ)": 6.6, "r²SCAN-D4": 7.0, "LC-ωPBE-D3(BJ)": 6.2}, "agreement": "The 4 methods agree in sign, and span 0.9, or 15% of ωB97M-V's value. They share the structures and the model of the water, whose errors aren't in that spread.", "in_another_continuum": {"ωB97M-V in C-PCM": 10.6}}], "free_energy's_parts_kJ_per_mol": {"ωB97M-V energy in a vacuum": -869.8, "ωB97M-V SMD solvation": 810.8, "B3LYP-D4 nuclear motion, with spin and symmetry": 24.1, "total with no outer waters": -35.0, "ωB97M-V change to the model with outer waters": 9.2, "total with 12 outer waters": -25.8}, "species": [{"species": "[Zn(H₂O)₆]²⁺", "spin": "singlet", "coordination_number": 6, "shape": "octahedral", "bonds_to_the_centre": [{"donor": "H₂O", "B3LYP-D4_lengths_Å": [2.12, 2.12, 2.121, 2.125, 2.128, 2.128], "ωB97M-V_bond_orders": [0.11, 0.11, 0.11, 0.11, 0.11, 0.11]}], "ωB97M-V_charges_e": {"Zn": 1.58, "H₂O, on average": 0.07}, "most_positive_proton": {"on": "O", "ωB97M-V_charge_e": 0.436, "B3LYP-D4_bond_length_Å": 0.971}, "ωB97M-V_levels_eV": {"highest filled": -12.048, "lowest empty": 0.319}, "ωB97M-V_dipole_D": 6.14, "ωB97M-V_SMD_solvation_energy_kJ_per_mol": -912.2, "B3LYP-D4_zero_point_energy_kJ_per_mol": 382.4, "B3LYP-D4_symmetric_stretch_of_the_bonds_to_the_centre_cm⁻¹": 347, "symmetry_number": 24, "searched": {"relaxations by the learned potential": 264, "constitutions ranked by DFT": 9, "forms that DFT began to relax": 6}, "other_forms": [{"form": "[Zn(H₂O)₅]²⁺", "spin": "singlet", "shape": "trigonal bipyramidal", "donors": {"H₂O": 5}, "free_energy_above_it_with_no_outer_waters_kJ_per_mol": {"ωB97M-V": 15.4, "PBE0-D3(BJ)": 12.4, "r²SCAN-D4": 18.5, "LC-ωPBE-D3(BJ)": 10.0}}], "its_clusters_with_outer_waters": [{"hydrogen_bonds_given_to_the_outer_waters": 12, "hydrogen_bonds_taken_from_them": 5, "ωB97M-V_charge_on_them_e": 0.56, "B3LYP-D4_bonds_to_the_centre_Å": {"H₂O": [2.102, 2.126, 2.15, 2.161, 2.169, 2.171]}, "ωB97M-V_chemical_potential_less_that_with_no_outer_waters_kJ_per_mol": -14.2}, {"hydrogen_bonds_given_to_the_outer_waters": 12, "hydrogen_bonds_taken_from_them": 5, "ωB97M-V_charge_on_them_e": 0.54, "B3LYP-D4_bonds_to_the_centre_Å": {"H₂O": [2.125, 2.137, 2.139, 2.141, 2.162, 2.184]}, "ωB97M-V_chemical_potential_less_that_with_no_outer_waters_kJ_per_mol": -15.3}, {"hydrogen_bonds_given_to_the_outer_waters": 11, "hydrogen_bonds_taken_from_them": 4, "ωB97M-V_charge_on_them_e": 0.56, "B3LYP-D4_bonds_to_the_centre_Å": {"H₂O": [2.119, 2.123, 2.126, 2.138, 2.162, 2.198]}, "ωB97M-V_chemical_potential_less_that_with_no_outer_waters_kJ_per_mol": -17.9}]}, {"species": "C₇H₅O₂⁻", "spin": "singlet", "ωB97M-V_most_negative_donor's_charge_e": -0.78, "ωB97M-V_levels_eV": {"highest filled": -9.283, "lowest empty": 1.095}, "ωB97M-V_dipole_D": 13.44, "ωB97M-V_SMD_solvation_energy_kJ_per_mol": -278.7, "B3LYP-D4_zero_point_energy_kJ_per_mol": 269.1, "symmetry_number": 2, "searched": {"relaxations by the learned potential": 132, "constitutions ranked by DFT": 1, "forms that DFT began to relax": 1}, "its_clusters_with_outer_waters": [{"hydrogen_bonds_given_to_the_outer_waters": 0, "hydrogen_bonds_taken_from_them": 4, "ωB97M-V_charge_on_them_e": -0.29, "ωB97M-V_chemical_potential_less_that_with_no_outer_waters_kJ_per_mol": -3.8}, {"hydrogen_bonds_given_to_the_outer_waters": 0, "hydrogen_bonds_taken_from_them": 4, "ωB97M-V_charge_on_them_e": -0.3, "ωB97M-V_chemical_potential_less_that_with_no_outer_waters_kJ_per_mol": -1.5}, {"hydrogen_bonds_given_to_the_outer_waters": 0, "hydrogen_bonds_taken_from_them": 4, "ωB97M-V_charge_on_them_e": -0.3, "ωB97M-V_chemical_potential_less_that_with_no_outer_waters_kJ_per_mol": -3.3}]}, {"species": "[Zn(C₇H₅O₂)(H₂O)₅]⁺", "spin": "singlet", "coordination_number": 6, "shape": "octahedral", "opposite_each_other": ["H₂O and H₂O", "H₂O and H₂O", "H₂O and carboxyl O of C₇H₅O₂"], "bonds_to_the_centre": [{"donor": "carboxyl O of C₇H₅O₂", "B3LYP-D4_lengths_Å": [2.044], "ωB97M-V_bond_orders": [0.15]}, {"donor": "H₂O", "B3LYP-D4_lengths_Å": [2.117, 2.145, 2.146, 2.162, 2.164], "ωB97M-V_bond_orders": [0.12, 0.1, 0.11, 0.1, 0.1]}], "ωB97M-V_charges_e": {"Zn": 1.56, "C₇H₅O₂": -0.78, "H₂O, on average": 0.04}, "most_positive_proton": {"on": "O", "ωB97M-V_charge_e": 0.434, "B3LYP-D4_bond_length_Å": 0.971}, "ωB97M-V_levels_eV": {"highest filled": -9.504, "lowest empty": 0.384}, "ωB97M-V_dipole_D": 18.63, "ωB97M-V_SMD_solvation_energy_kJ_per_mol": -349.3, "B3LYP-D4_zero_point_energy_kJ_per_mol": 594.4, "symmetry_number": 4, "searched": {"relaxations by the learned potential": 176, "constitutions ranked by DFT": 16, "forms that DFT began to relax": 9}, "other_forms": [{"form": "[Zn(C₇H₅O₂)(H₂O)₄]⁺", "spin": "singlet", "shape": "octahedral", "donors": {"carboxyl O of C₇H₅O₂": 2, "H₂O": 4}, "free_energy_above_it_with_no_outer_waters_kJ_per_mol": {"ωB97M-V": -2.8, "PBE0-D3(BJ)": 0.2, "r²SCAN-D4": 1.4, "LC-ωPBE-D3(BJ)": -3.8}}, {"form": "[Zn(C₇H₅O₂)(H₂O)₃]⁺", "spin": "singlet", "shape": "trigonal bipyramidal", "donors": {"carboxyl O of C₇H₅O₂": 2, "H₂O": 3}, "free_energy_above_it_with_no_outer_waters_kJ_per_mol": {"ωB97M-V": 5.2, "PBE0-D3(BJ)": 4.4, "r²SCAN-D4": 12.5, "LC-ωPBE-D3(BJ)": -1.3}}], "B3LYP-D4_harmonic_wavenumbers_cm⁻¹": "64i 19 28 47 59 75 81 90 94 101 125 127 133 135 138 145 154 184 210 222 253 285 298 316 334 394 402 410 415 424 429 453 455 526 536 549 563 570 609 629 689 705 730 837 844 868 976 1011 1013 1015 1041 1042 1091 1155 1158 1179 1315 1370 1421 1468 1517 1552 1576 1577 1581 1585 1600 1640 1653 2988 3180 3190 3199 3212 3214 3749 3751 3753 3754 3799 3823 3826 3829 3829", "B3LYP-D4_atoms_Å": "Zn 0.000 0.000 0.000; O -0.431 -0.052 1.998; C 0.079 -0.810 2.890; C -0.430 -0.648 4.295; C 0.083 -1.449 5.328; C -0.390 -1.305 6.634; C -1.380 -0.358 6.920; C -1.896 0.444 5.896; C -1.423 0.301 4.589; O 0.968 -1.672 2.657; H 0.855 -2.187 5.103; H 0.015 -1.933 7.431; H -1.751 -0.246 7.942; H -2.669 1.184 6.116; H -1.824 0.925 3.790; O -1.228 1.749 -0.183; O 1.378 -1.605 0.090; O 0.204 0.110 -2.133; O 1.683 1.322 0.305; O -1.645 -1.349 -0.393; H -1.880 1.713 -0.902; H -1.743 1.931 0.620; H 1.051 -2.411 -0.340; H 1.319 -1.773 1.084; H 0.901 -0.470 -2.482; H 0.424 0.997 -2.462; H 2.494 1.030 -0.143; H 1.535 2.231 -0.002; H -2.257 -1.417 0.358; H -2.199 -1.111 -1.155", "forms_compared_with_outer_waters": {"about": "Each is from its own search, and as DFT left it. Their free energies are by ωB97M-V and the learned potential's vibrations, and are unsure by about 10 kJ/mol. ", "forms": [{"form": "[Zn(C₇H₅O₂)(H₂O)₅]⁺", "spin": "singlet", "shape": "octahedral", "donors": {"carboxyl O of C₇H₅O₂": 1, "H₂O": 5}, "free_energy_kJ_per_mol": 0}, {"form": "[Zn(C₇H₅O₂)(H₂O)₄]⁺", "spin": "singlet", "shape": "octahedral", "donors": {"carboxyl O of C₇H₅O₂": 2, "H₂O": 4}, "free_energy_kJ_per_mol": 0}]}, "its_clusters_with_outer_waters": [{"hydrogen_bonds_given_to_the_outer_waters": 9, "hydrogen_bonds_taken_from_them": 4, "ωB97M-V_charge_on_them_e": 0.38, "B3LYP-D4_bonds_to_the_centre_Å": {"carboxyl O of C₇H₅O₂": [2.1], "H₂O": [2.119, 2.126, 2.138, 2.167, 2.187]}, "ωB97M-V_chemical_potential_less_that_with_no_outer_waters_kJ_per_mol": -18.6}], "the_first_cluster's_B3LYP-D4_atoms_Å": "Zn 0.000 0.000 0.000; O -0.119 -0.121 2.093; C 0.391 -1.015 2.858; C -0.147 -1.105 4.258; C 0.596 -1.759 5.254; C 0.099 -1.853 6.555; C -1.152 -1.310 6.869; C -1.903 -0.668 5.878; C -1.401 -0.560 4.579; O 1.295 -1.808 2.499; H 1.570 -2.185 5.006; H 0.689 -2.353 7.328; H -1.543 -1.389 7.887; H -2.884 -0.250 6.117; H -1.988 -0.063 3.807; O -1.283 1.707 -0.116; O 1.359 -1.684 -0.120; O 0.063 -0.013 -2.186; O 1.711 1.244 0.122; O -1.688 -1.288 -0.097; H -1.720 1.725 -1.000; H -2.008 1.742 0.549; H 0.842 -2.469 -0.432; H 1.483 -1.823 0.863; H 0.928 0.369 -2.472; H -0.645 0.587 -2.527; H 2.108 1.390 -0.764; H 1.536 2.134 0.523; H -2.346 -1.150 0.630; H -2.206 -1.157 -0.929; O -3.105 3.032 -4.665; H -3.289 3.936 -4.363; H -2.458 3.143 -5.379; O -3.672 -0.819 1.682; H -3.551 0.143 1.877; H -3.633 -1.269 2.539; O -3.122 1.839 1.958; H -2.373 2.135 2.531; H -3.780 2.550 1.974; O -5.173 -1.792 -0.505; H -5.387 -2.720 -0.327; H -4.712 -1.477 0.304; O -0.886 -2.384 -3.328; H -0.455 -1.553 -3.020; H -0.489 -2.583 -4.189; O -2.199 1.391 -2.646; H -2.526 1.975 -3.369; H -2.751 0.576 -2.641; O -3.258 -1.104 -2.344; H -2.776 -1.802 -2.825; H -4.002 -1.509 -1.837; O 1.174 3.570 1.424; H 0.706 4.212 0.868; H 0.491 3.230 2.052; O -0.416 -3.640 -0.889; H -1.025 -3.009 -0.448; H -0.522 -3.394 -1.836; O 3.576 -1.442 -1.716; H 4.376 -1.428 -1.168; H 2.829 -1.573 -1.080; O -0.677 2.343 3.053; H -0.527 2.372 4.010; H -0.452 1.415 2.777; O 2.591 0.952 -2.488; H 3.103 0.119 -2.314; H 3.039 1.416 -3.210"}], "run_times": ["a search by a learned potential (OrbMol-v2, with a cheap continuum), with single points by B3LYP-D4 in C-PCM water in PySCF, 3 runs (3 to 22 atoms): 18 to 226 s each on 8 vCPUs (AMD EPYC, Intel Xeon).", "relaxation of the likeliest forms by B3LYP-D4 in C-PCM water, in PySCF (19 atoms): 412 s on 8 vCPUs (AMD EPYC).", "a search by a learned potential (OrbMol-v2, with a cheap continuum), with single points and forces by B3LYP-D4 in C-PCM water in PySCF, 2 runs (19 to 30 atoms): 164 to 1,312 s each on 8 vCPUs (AMD EPYC).", "relaxation of the likeliest forms by B3LYP-D4 in C-PCM water, in PySCF, 2 runs (3 to 14 atoms): 17 to 75 s each on 4 vCPUs (AMD EPYC).", "vibrations by B3LYP-D4 in C-PCM water, in PySCF, 2 runs (3 to 14 atoms): 5 to 315 s each on 4 vCPUs (AMD EPYC).", "def2-TZVPD single points in PySCF, in four functionals in SMD water, and in ωB97M-V also in C-PCM and a vacuum, 6 runs (3 to 24 atoms): 11 to 1,034 s each on 4 vCPUs (AMD EPYC, Intel Xeon).", "vibrations by B3LYP-D4 in C-PCM water, in PySCF, 5 runs (16 to 30 atoms): 155 to 1,367 s each on 16 vCPUs (AMD EPYC).", "a search of outer waters by a learned potential (OrbMol-v2, with a cheap continuum), 8 runs (50 to 66 atoms): 675 to 1,611 s each on 32 vCPUs (AMD EPYC, Intel Xeon).", "relaxation with outer waters by B3LYP-D4 in C-PCM water, in PySCF, 6 runs (50 to 55 atoms): 441 to 762 s each on 16 vCPUs (AMD EPYC, Intel Xeon).", "vibrations with outer waters by B3LYP-D4 in C-PCM water, in PySCF, 16 runs (50 to 66 atoms): 1,097 to 3,991 s each on 32 vCPUs (AMD EPYC, Intel Xeon).", "def2-TZVPD single points in PySCF, in three functionals in SMD water, 6 runs (50 to 55 atoms): 773 to 1,275 s each on 16 vCPUs (AMD EPYC, Intel Xeon).", "relaxation of the likeliest forms by B3LYP-D4 in C-PCM water, in PySCF (30 atoms): 838 s on 16 vCPUs (AMD EPYC).", "def2-TZVPD single points in PySCF, in four functionals in SMD water, and in ωB97M-V also in C-PCM and a vacuum, 3 runs (27 to 30 atoms): 941 to 1,245 s each on 8 vCPUs (AMD EPYC).", "relaxation with outer waters by B3LYP-D4 in C-PCM water, in PySCF, 2 runs (63 to 66 atoms): 790 to 971 s each on 32 vCPUs (AMD EPYC, Intel Xeon).", "def2-TZVPD single points in PySCF, in three functionals in SMD water, 2 runs (63 to 66 atoms): 1,300 to 1,319 s each on 32 vCPUs (AMD EPYC)."]}